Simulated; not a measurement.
{"formula": "ZrCuGe2", "space_group": "P4/nmm", "property": "thermal expansion", "method": {"name": "the quasi-harmonic approximation to first order (Grüneisen's relation), by finite displacements in r²SCAN", "program": "The DFT code for the forces and stresses, with our own scripts for the phonons and their sums", "known_error": "In our test of r²SCAN on 24 metals, mostly elements, the mean coefficient near 300 K was typically 10% from the measured one, and nine in ten were within 27%, while along an axis r²SCAN and PBEsol differed by up to 7 × 10⁻⁶/K in seven metals, and by 17 in a layered one."}, "notes": ["The phonons are frozen waves at one special wavevector, in a supercell of 32 atoms, with the crystal pulled and pushed by up to 0.8%.", "The modes and the stiffness are kept as at 0 K, so above 300 K a real crystal's coefficient usually rises further than these do.", "The full quasi-harmonic approximation, which lets the crystal soften as it swells, is no surer than the first order. Here the full approximation takes each frequency as a straight line in the strain. In our test on seven cubic crystals, a fifth to a third of its rise over the first-order value came from that simplification.", "In our test, a finer set of wavevectors typically moved the Grüneisen parameter of a group of modes by under 0.1, but by up to 0.4, and its mean frequency by up to 6%.", "The listed modes are at the volume of 0 K, and their Grüneisen parameters are for pressure from all sides. A single mode's is less sure than a group's, above all at a low frequency.", "In a metal the axes are much less sure than their mean.", "Left out are defects, melting and other changes of phase, and any anharmonicity beyond the modes' shift with strain.", "A mean coefficient is over the directions, and at one temperature unless a range is named. The bulk moduli are Reuss's bound. Those at 0 and 300 K are the static lattice's at those temperatures' volumes, so they have only the softening that comes from swelling. The modes are grouped by frequency, and their Grüneisen parameters are weighted by heat capacity. Those, the thermal pressures and any compliances are at the volume of 0 K with zero-point motion, and the mean coefficient is the thermal pressure over three times the modulus there.", "Wavevectors q are in the reciprocal axes of the conventional cell."], "caution": "Some of these results are doubtful; see the notes after them.", "values": {"mean_linear_expansion_at_300_K_1e-6_per_K": 11.1, "expansion_by_axis_at_300_K_1e-6_per_K": {"a": 13.5, "b": 13.5, "c": 6.3}, "thermal_pressure_by_axis_at_300_K_MPa_per_K": {"a": 4.5, "b": 4.5, "c": 3.5}, "compliances_at_0_K_per_TPa": {"S11 + S12": 4.67, "S13": -2.22, "S33": 7.64}, "mean_linear_expansion_by_temperature_1e-6_per_K": {"100 K": 7.4, "200 K": 10.4, "300 K": 11.1, "400 K": 11.4, "500 K": 11.6, "700 K": 11.7, "1000 K": 11.8, "1300 K": null}, "mean_linear_expansion_from_300_to_1000_K_1e-6_per_K": 11.6, "fully_quasi_harmonic_expansion_at_300_K_1e-6_per_K": 11.8, "mean_gruneisen_parameter_at_300_K": 1.72, "mean_frequency_by_third_of_the_modes_cm-1": {"lowest": 109, "middle": 163, "highest": 218}, "gruneisen_parameter_by_third_of_the_modes": {"lowest": 1.5, "middle": 1.8, "highest": 1.9}, "part_of_mean_expansion_by_third_of_the_modes_1e-6_per_K": {"lowest": 3.4, "middle": 3.8, "highest": 3.9}, "thermal_pressure_at_300_K_MPa_per_K": 4.1, "zero_point_swelling_percent_of_volume": 0.42, "volume_at_300_K_Å3_per_atom": 16.68, "density_at_300_K_g_per_cm3": 7.47, "static_bulk_modulus_GPa": 125, "bulk_modulus_at_0_K_GPa": 124, "bulk_modulus_at_300_K_GPa": 120, "heat_capacity_at_constant_pressure_at_300_K_J_per_K_mol_atoms": 24.3, "specific_heat_at_300_K_J_per_g_K": 0.324, "electrons_part_of_heat_capacity_J_per_K_mol_atoms": 0.3, "calculated_wavevectors": [{"at": "q = (1/4, 1/4, 0)", "modes_as_cm-1_and_gruneisen_parameter": [[81, 1.0], [84, 1.4], [94, 1.4], [104, 1.6], [114, 1.6], [124, 1.3], [135, 2.0], [137, 1.9], [150, 1.7], [152, 1.9], [153, 1.8], [162, 1.9], [165, 1.6], [168, 1.9], [170, 1.72], [188, 1.86], [190, 2.33], [196, 1.96], [203, 1.91], [217, 1.6], [218, 1.79], [235, 1.96], [239, 1.7], [246, 1.86]]}]}, "structure": {"origin_choice": 2, "cell": {"a": 3.788, "c": 9.2}, "sites": [["Zr", "2c", 0.25, 0.25, 0.2624], ["Cu", "2a", 0.75, 0.25, 0], ["Ge", "2b", 0.75, 0.25, 0.5], ["Ge", "2c", 0.25, 0.25, 0.8293]], "relaxed_in": "r²SCAN", "starting_structure": "a calculated one from the Materials Project"}, "ground_state": {"method": "r²SCAN", "program": "dft", "energy_above_hull_meV_per_atom": 0, "magnetic_order": "none"}, "notes_on_the_results": {"notes": ["The wavevectors were chosen by the learned potentials PET-OMAD and PET-MAD, which give 8.8 and 11.9 × 10⁻⁶/K for the mean coefficient at 300 K, on structures that the potentials relaxed and DFT didn't. In our tests such a set typically missed a denser one's mean coefficient by 1%, and one time in ten by 4%, and an axis by three times as much.", "By 1300 K its length along an axis has changed by over 1.7%, beyond which this first-order theory isn't trusted. At face value, and if the crystal stays solid, its mean coefficient is 11.9 × 10⁻⁶/K at 1300 K, which isn't counted as a result.", "No mode at these wavevectors has a negative Grüneisen parameter.", "In DFT the crystal has no imaginary mode at the wavevectors that were calculated for these numbers, near the volume that zero-point motion gives it. The electrons are smeared by 0.25 eV, which can hide an instability that comes from states near the Fermi level. The crystal is stable throughout the zone in the learned potentials PET-OMAD, PET-MAD and PET-OMat, on structures that the potentials relaxed and DFT didn't.", "A separate calculation of its harmonic spectrum, by frozen waves, found no imaginary mode at its own wavevectors."]}, "run_times": {"this_property": ["The learned potential PET-OMAD, relaxation, and quasi-harmonic phonons in supercells (8-atom unit cell): 1.8 min on 4 vCPUs (AMD EPYC).", "The learned potential PET-MAD, relaxation, and quasi-harmonic phonons in supercells (8-atom unit cell): 2.8 min on 4 vCPUs (AMD EPYC).", "The learned potential PET-OMat, relaxation, and quasi-harmonic phonons in supercells (8-atom unit cell): 1.8 min on 4 vCPUs (AMD EPYC).", "r²SCAN single point, 14 runs (8 atoms, 648 k-points): 13 to 29 s each on 4 vCPUs, summing to 5.1 min.", "r²SCAN single point, 16 runs (32 atoms, 48 k-points): 20 to 65 s each on 16 vCPUs, summing to 10 min.", "Together these used 3.5 vCPU-hours."]}}